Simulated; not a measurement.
{"formula": "C5H3CoN8NaO2", "space_group": "C2/c", "property": "refractive index and optical absorption", "method": {"name": "r²SCAN+rVV10 by independent particles, moved to HSE06's gap, without excitons, local fields, phonons or spin–orbit coupling", "program": "dft", "known_error": "We have no test on magnets, and in our tests on 54 other crystals with direct gaps over 1.2 eV, it missed the refractive index measured below the gap by 3% on average."}, "notes": ["The onsets share the error of HSE06's gap. In our tests on 44 magnetic insulators of 3d metals, HSE06 missed the measured gap, mostly an edge of absorption, by 0.7 eV on average, and was usually too wide.", "The remaining notes are on the crystal's structure and ground state.", "r²SCAN makes azides too stable beside N₂. So an azide can seem stable though the real one would release energy by giving off N₂.", "Without a U, the gap in r²SCAN+rVV10 of a compound with moments on an open d shell can be several times too narrow.", "r²SCAN+rVV10 can choose the wrong magnetic order, or give one to a crystal that really has none."], "caution": "Some of these results are doubtful; see the notes after them.", "structure": {"cell": {"a": 29.027, "b": 10.595, "c": 6.039, "beta": 96.97}, "sites": [["Na", "8f", 0.2441, 0.0773, 0.1914], ["Co", "8f", 0.1468, 0.4295, 0.7539], ["C", "8f", 0.0412, 0.1425, 0.544], ["C", "8f", 0.0627, 0.2601, 0.576], ["C", "8f", 0.1091, 0.0448, 0.6661], ["C", "8f", 0.1308, 0.1608, 0.7011], ["C", "8f", 0.1806, 0.1762, 0.7944], ["O", "8f", 0.1936, 0.2902, 0.8274], ["O", "8f", 0.2054, 0.0818, 0.8371], ["N", "8f", 0.0396, 0.3568, 0.0655], ["N", "8f", 0.0642, 0.0349, 0.5888], ["N", "8f", 0.0743, 0.4047, 0.047], ["N", "8f", 0.1074, 0.269, 0.6554], ["N", "8f", 0.1112, 0.4534, 0.0261], ["N", "8f", 0.193, 0.4399, 0.4258], ["N", "8f", 0.1922, 0.2269, 0.3175], ["N", "8f", 0.1928, 0.3319, 0.3659], ["H", "8f", 0.0047, 0.1359, 0.4812], ["H", "8f", 0.0434, 0.3464, 0.5376], ["H", "8f", 0.1288, 0.0415, 0.203]], "relaxed_in": "r²SCAN+rVV10", "starting_structure": "a measured one from the Crystallography Open Database"}, "values": {"refractive_index_at_long_wavelengths": 1.82, "electronic_permittivity": 3.3, "refractive_index_at_589_nm": 1.87, "refractive_index_at_589_nm_by_polarisation": {"along c": 1.6, "perpendicular to the bc plane": 1.94, "along b": 2.05}, "birefringence_at_long_wavelengths": 0.407, "birefringence_at_589_nm": 0.445, "abbe_number": 18, "onset_of_direct_absorption_at_1_per_μm_eV": 3.17, "onset_above_band_gap_eV": 0.0, "onset_of_direct_absorption_at_10_per_μm_eV": 3.71, "direct_absorption_at_589_nm_per_μm": 0, "efficiency_of_an_ideal_solar_cell_0.5_μm_thick_by_direct_absorption_percent": 2.8}, "ground_state": {"method": "r²SCAN+rVV10", "program": "dft", "energy_above_hull_meV_per_atom": 310, "magnetic_order": "antiferromagnetic", "kind_of_order_is_decided_in_this_method": false}, "notes_on_the_results": {"notes": ["Every transition is moved up by 1.67 eV, which makes the least direct gap 3.17 eV, as in HSE06. That is also its band gap, to within 0.02 eV.", "The transition across r²SCAN+rVV10's least direct gap, at Γ, is weak: its Kane energy 2|p|²/m is 0.03 eV, as a mean over polarisations. The first transition at that point whose mean Kane energy is 1 eV or more lies 2.49 eV higher.", "Some polarisation reaches 1 per μm at 3.17 eV, and at 3.26 eV all of them do, a spread of 0.10 eV. The first polarisation lies at 6° from c and the last perpendicular to the bc plane, 85° apart.", "Up to 10 eV, the mean ε₂, smoothed by 0.1 eV, has 5 peaks, of which the lowest in energy and the most prominent are 1.1 at 3.8 eV, 4.2 at 6.3 eV, 3.9 at 7.3 eV and 3.8 at 8.5 eV.", "Sunlight (AM1.5G) offers 1.2 mA/cm² above the band gap of 3.16 eV, of which a film 500 nm thick on a mirror, with no reflection at its front, absorbs 1.1. With only the radiative loss of a perfect absorber with that gap, a film's efficiency would be 2.8%. That is as uncertain as the absorption near the edge.", "The shift exceeds the gap that it corrects, so the strength of the absorption near the edge is uncertain. Where that absorption is strong, the index is uncertain too, even at long wavelengths. In a magnet one shift for all transitions is crude, and those within an ion's own shell, which colour many such crystals, are missing. Local fields would lower the index and the absorption most for light polarised perpendicular to its layers. In our tests on four layered semiconductors, that index less the one within the layers was 0.2 to 0.6 too high, so a large birefringence may be half the real one, and a small one many times too small or of the wrong sign.", "The remaining notes are on the crystal's structure and ground state.", "The magnetic order is undecided, since the lowest states are too close to rank with confidence."]}, "run_times": {"this_property": ["HSE06 single point with band energies (80 atoms, 9 k-points, bands at 5 k-points, spin-polarised): 6.7 min on 32 vCPUs (Intel Xeon).", "r²SCAN+rVV10 single point with independent-particle optics (80 atoms, 40 k-points, 20-point k-mesh for the optics, 432 bands, k·p interpolation between the k-points, spin-polarised): 3.1 min on 16 vCPUs (AMD EPYC).", "r²SCAN+rVV10 single point with independent-particle optics (80 atoms, 40 k-points, 1 k-point for the optics, 118 empty bands, spin-polarised): 13 min on 16 vCPUs (Intel Xeon).", "Together these used 7.9 vCPU-hours."]}}